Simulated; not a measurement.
{"formula": "V2RuGa", "space_group": "Immm", "property": "Bader charges", "method": {"name": "r²SCAN, with Bader's analysis of the density", "program": "our DFT code", "known_error": "In our tests on over 100 crystals, our DFT code's and VASP's mean charges of an element differed by 0.01 e in the median, and by about 0.3 e at most, in perchlorates, where our DFT code's match a calculation with all the electrons."}, "notes": ["A Bader charge is not an oxidation state: in a salt it's usually smaller, and in an alloy it also counts how the atoms share the space.", "Our own script averages the atoms' charges, and gives any maximum of the density on a bond between two like atoms of a non-metal or metalloid to those atoms.", "Electrons between the atoms, as in an electride, count as an atom's unless the density has a maximum there."], "caution": "The crystal's structure or ground state is in some doubt; see the notes after the results.", "structure": {"cell": {"a": 3.064, "b": 4.115, "c": 8.557}, "sites": [["V", "4i", 0, 0, 0.239], ["Ru", "2b", 0, 0.5, 0.5], ["Ga", "2d", 0.5, 0, 0.5]], "relaxed_in": "r²SCAN", "starting_structure": "a calculated one from the Alexandria database"}, "values": {"mean_charges_e": {"V": 0.66, "Ru": -1.19, "Ga": -0.13}, "mean_basin_volumes_Å3": {"V": 11.1, "Ru": 18.1, "Ga": 13.5}}, "ground_state": {"method": "r²SCAN", "program": "our DFT code", "energy_above_hull_meV_per_atom": 86, "magnetic_order": "antiferromagnetic"}, "notes_on_the_results": {"notes": ["The remaining notes are on the crystal's structure and ground state.", "DFT often gives a metal weak moments that the real one lacks, so this one's may not be real."]}, "run_times": {"this_property": ["Our DFT code, r²SCAN single point with Bader charges (8 atoms, 2,048 k-points, spin-polarised): 44 s on 16 vCPUs (AMD EPYC)."]}}